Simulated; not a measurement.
{"formula": "Sn2P2O7", "space_group": "P-1", "property": "band gap under pressure", "method": {"name": "r²SCAN+rVV10, from cells of slightly less and more volume with the shape and atoms relaxed, at 0 K", "program": "dft", "known_error": "In our tests of r²SCAN on nine mostly stiff crystals without moments, the gap's dE/d ln V was on average 1.0 eV from the measured one and its dE/dP 7 meV per GPa, though a soft crystal's error per GPa can be many times that."}, "notes": ["The slopes leave out spin–orbit coupling, which can change them.", "The remaining notes are on the crystal's structure and ground state.", "A crystal with this formula and space group has been made, but this one began from another, predicted structure, and needn't have the same arrangement of atoms.", "The gap in r²SCAN+rVV10 is typically 20 to 30% too narrow, by our tests."], "structure": {"cell": {"a": 7.007, "b": 7.091, "c": 8.328, "alpha": 98.64, "beta": 106.34, "gamma": 116.31}, "sites": [["Sn", "2i", 0.0472, 0.1941, 0.3351], ["Sn", "2i", 0.3293, 0.62, 0.8733], ["P", "2i", 0.1534, 0.8403, 0.1614], ["P", "2i", 0.4639, 0.6895, 0.3153], ["O", "2i", 0.0403, 0.2945, 0.7819], ["O", "2i", 0.1199, 0.7284, 0.9772], ["O", "2i", 0.1953, 0.0742, 0.1864], ["O", "2i", 0.3035, 0.5249, 0.3796], ["O", "2i", 0.2861, 0.1822, 0.5566], ["O", "2i", 0.3907, 0.8723, 0.2953], ["O", "2i", 0.4447, 0.5843, 0.1306]], "relaxed_in": "r²SCAN+rVV10", "starting_structure": "a calculated one from the Alexandria database"}, "values": {"gap_slope_with_pressure_meV_per_GPa": -279, "gap_slope_with_log_volume_eV": 4.59, "least_direct_gap_slope_with_log_volume_eV": 4.59, "hydrostatic_bulk_modulus_GPa": 16.5}, "ground_state": {"method": "r²SCAN+rVV10", "program": "dft", "energy_above_hull_meV_per_atom": 9, "band_gap_eV": 3.02, "band_gap_with_spin_orbit_eV": 3.01, "magnetic_order": "none"}, "notes_on_the_results": {"notes": ["With 2% less and more volume (steps of 0.02 in ln V), and the shape and atoms relaxed, the pressure changes by +0.36 and −0.30 GPa, which is a bulk modulus of 16.5 GPa. Each 1% of volume changes a by 0.33%, b by 0.28% and c by 0.43%, and the angles too.", "The r²SCAN+rVV10 gap changes by −91 meV when squeezed and by +92 meV when stretched, so dE/d ln V is 4.59 eV and dE/dP is −278.9 meV per GPa.", "The gap stays direct, so the least direct gap has nearly the same slope.", "The remaining notes are on the crystal's structure and ground state.", "The crystal lies 9 meV per atom above another structure of this formula, a measured one (COD 4000542) in space group P-1 too but with its atoms arranged differently."]}, "run_times": {"this_property": ["r²SCAN+rVV10 relaxation in a fixed cell, 11 runs (22 atoms, 120 k-points): from 22 s (1 step) to 89 s (7 steps) on 16 vCPUs, summing to 11 min.", "r²SCAN+rVV10 single point with band energies, 3 runs (22 atoms, 36 k-points, bands at 37 k-points): 8 to 12 s each on 16 vCPUs (Intel Xeon), summing to 32 s.", "Together these used 3.1 vCPU-hours."]}}